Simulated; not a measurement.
{"formula": "AgBi2ScS5", "space_group": "Cmc2_1", "property": "effective masses", "method": {"name": "r²SCAN without spin–orbit coupling or phonons, as the bare bands' conductivity masses, averaged over each edge's carriers at 300 K", "program": "The DFT code and BoltzTraP2 26.3.1", "known_error": "Without spin–orbit coupling, masses in compounds of Tl, Pb, Bi, Po or At can be far off, and in our tests on two lead chalcogenides were about four times the measured ones or more."}, "notes": ["A carrier's mass is the harmonic mean over directions.", "The distance to the next band is the least at one k-point, among the states within 0.1 eV of the edge.", "Spin–orbit coupling on its heavy atoms can change the masses markedly.", "The remaining notes are on the crystal's structure and ground state.", "r²SCAN puts Cu's and Ag's filled d levels too high, so such a compound's gap is typically 0.6 to 1.1 eV too narrow, and can close.", "With spin–orbit coupling a gap in r²SCAN is usually too narrow, so it needn't be nearer the real one than the gap without."], "values": {"electron_mass_mₑ": 0.32, "electron_masses_by_direction_mₑ": {"along a": 0.18, "along b": 0.45, "along c": 0.61}, "electron_density_of_states_mass_mₑ": 0.35, "effective_density_of_conduction_states_at_300_K_per_cm3": 5.1e+18, "conduction_bottom_at": "Γ", "distance_to_the_next_conduction_band_eV": 0.34, "hole_mass_mₑ": 1.9, "hole_masses_by_direction_mₑ": {"along c": 1.3, "along a": 1.5, "along b": 7.2}, "hole_density_of_states_mass_mₑ": 2.2, "effective_density_of_valence_states_at_300_K_per_cm3": 8.1e+19, "valence_top_at": "Γ", "distance_to_the_next_valence_band_eV": 0.06}, "structure": {"cell": {"a": 3.892, "b": 16.383, "c": 13.454}, "sites": [["Ag", "4a", 0, 0.0633, 0], ["Bi", "4a", 0, 0.3775, 0.1939], ["Bi", "4a", 0, 0.3945, 0.7905], ["Sc", "4a", 0, 0.2858, 0.4385], ["S", "4a", 0, 0.0089, 0.6615], ["S", "4a", 0, 0.126, 0.4204], ["S", "4a", 0, 0.2152, 0.058], ["S", "4a", 0, 0.2287, 0.795], ["S", "4a", 0, 0.4371, 0.3769]], "relaxed_in": "r²SCAN", "starting_structure": "a calculated one from the Alexandria database"}, "ground_state": {"method": "r²SCAN", "program": "dft", "energy_above_hull_meV_per_atom": 68, "magnetic_order": "none"}, "run_times": {"this_property": ["r²SCAN single point with band energies, 6 runs (18 atoms, 24 k-points): from 13 s (bands at 34 k-points) to 55 s (bands at 320 k-points) on 16 vCPUs (AMD EPYC), summing to 3.6 min.", "BoltzTraP2, band interpolation and Boltzmann transport (18 atoms, 6 bands, 562 irreducible k-points): 15 s on 4 vCPUs (AMD EPYC).", "Together these used 59 vCPU-minutes."]}}